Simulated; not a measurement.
{"formula": "GdFeO3", "space_group": "Pnma", "property": "relaxed structure and ground state", "method": {"name": "HSEsol", "program": "dft", "in_general": "The crystal is relaxed with density functional theory in a plane-wave PAW code, using HSEsol, a hybrid of PBEsol with a quarter of exact exchange at short range, with spin. DFT starts from a learned potential's guess (PET-MAD or PET-OMat) where that lies near the starting structure, and from the starting structure too where the guess goes far. A few collinear magnetic orders are tried wherever a moment survives, and the relaxation keeps the starting symmetry unless such an order lowers it. All this is at 0 K, for perfectly ordered crystals, without zero-point energy, spin–orbit coupling, a Hubbard U or long-range dispersion forces. Here r²SCAN relaxes each crystal first and searches its magnetic orders. HSEsol then relaxes it again on a coarser k-mesh, and its energy is corrected to the usual mesh by the change that r²SCAN shows between the two. In HSE06, where we tested it, that leaves an error of about 2 meV per atom in an insulator, and up to 20 in a metal. Where both functionals give a crystal no moments and a gap of over 0.15 eV, and r²SCAN shows that the coarser mesh displaces its structure, that is corrected in the same way.", "caveats": ["HSEsol keeps HSE06's screening length, which HSE06's authors chose partly by its agreement with 13 solids' measured band gaps, and this crystal may have been among them."]}, "structure": {"cell": {"a": 5.564, "b": 7.597, "c": 5.295}, "sites": [["Gd", "4c", 0.0641, 0.25, 0.4832], ["Fe", "4a", 0, 0, 0], ["O", "4c", 0.4665, 0.25, 0.6021], ["O", "8d", 0.1991, 0.5532, 0.6973]], "relaxed_in": "HSEsol", "starting_structure": "a measured one from the Crystallography Open Database", "before_relaxation": {"space_group": "Pnma", "cell": {"a": 5.609, "b": 7.669, "c": 5.349}, "sites": [["Gd", "4c", 0.0629, 0.25, 0.4846], ["Fe", "4a", 0, 0, 0], ["O", "4c", 0.4569, 0.25, 0.6116], ["O", "8d", 0.1979, 0.5521, 0.696]]}}, "values": {"volume_Å3_per_atom": 11.19, "density_g_per_cm3": 7.75, "formation_energy_eV_per_atom": -2.784, "band_gap_eV": 3.53, "least_direct_gap_eV": 3.53, "magnetic_order": "antiferromagnetic", "net_spin_moment_μB_per_formula_unit": 0.0, "largest_atomic_spin_moment_μB": 6.86}, "measured": ["Measured at an unlisted temperature: a = 5.609 Å, b = 7.669 Å and c = 5.349 Å (Blasco et al., Journal of Solid State Chemistry 179, 898, 2006; COD 1528359). The relaxed volume is 2.7% smaller. In the measured cell, the relaxed fractional coordinates put every atom within 0.08 Å of its measured place."], "notes_on_the_results": {"notes": ["Relaxed GdFeO₃: space group Pnma, 20 atoms in the primitive cell, 11.19 Å³ per atom, 7.75 g/cm³", "Neighbours: Gd has 8 O at 2.26 to 2.67 Å [1 more O at 3.15 Å]. Fe has 6 O (2 at 1.98, 2 at 1.99 and 2 at 2.01 Å) [FeO₆ octahedron]. O1 has 2 Fe at 1.98 Å (146° apart) and 2 Gd at 2.26 and 2.33 Å. O2 has 2 Fe at 1.99 and 2.01 Å (147° apart) and 3 Gd (1 at 2.30, 1 at 2.50 and 1 at 2.67 Å). The shortest Gd–Fe distance is 3.08 Å, Gd–Gd 3.72 Å and Fe–Fe 3.80 Å.", "Formation energy: −2.784 eV per atom, from ferromagnetic hcp Gd (space group P6_3/mmc), ferromagnetic bcc Fe (space group Im-3m) and O₂ molecules.", "Magnetism: undecided, since the lowest states are too close to rank with confidence. One has a net moment of 3.5 μB per formula unit, and the results here are for another, which is antiferromagnetic, with no net moment. That doubt is from r²SCAN's search. Fe spins are opposed in all of the Fe–Fe pairs at 3.80 Å and in all at 3.84 Å. Gd spins are opposed in all of the Gd–Gd pairs at 3.72 Å and in all at 3.87 Å. The spins form (011) layers 1.2 Å apart, two up and two down. The pairs of Fe spins that O bridges at over 140° are Fe–O–Fe at 3.80 Å (146°) and 3.84 Å (147°), all opposed. The moments within atomic spheres, whose radii are about 0.4 of each atom's shortest bond and so grow with it, are Gd ±6.86, Fe ±3.95 μB. r²SCAN searched the magnetic orders from 37 collinear starts, and its best with opposed spins was then relaxed in HSEsol, as were parallel spins. In HSEsol it lies 111 meV per Gd or Fe atom below them. In r²SCAN itself, the best order with opposed spins lies 150 meV per Gd or Fe atom below parallel spins. The parallel state has little or no gap there.", "r²SCAN had relaxed the crystal to 11.47 Å³ per atom.", "Band gap (HSEsol): 3.53 eV, direct, at the zone-boundary point k = (0, 0.5, 0.5). On this structure r²SCAN's gap is 1.63 eV, and direct. Here k is in the reciprocal axes of the conventional cell."]}, "run_times": {"this_calculation": ["r²SCAN single point, 8 runs (20 atoms, spin-polarised): from 20 s (24 k-points) to 71 s (72 k-points, light settings) on 4 vCPUs, summing to 6.0 min.", "r²SCAN single point, 40 runs (spin-polarised): from 12 s (20 atoms, 72 k-points, light settings) to 2.2 min (20 atoms, 180 k-points) on 16 vCPUs, summing to 23 min.", "r²SCAN relaxation, 3 runs (20 atoms, spin-polarised): from 77 s (180 k-points, 6 steps) to 3.0 min (36 k-points, 8 steps) on 16 vCPUs (AMD EPYC), summing to 5.5 min.", "HSEsol single point, 4 runs (20 atoms, 24 k-points, spin-polarised): 86 s to 4.0 min each on 16 vCPUs, summing to 11 min.", "PBEsol+U single point, 2 runs (20 atoms, 18 k-points, spin-polarised): 14 to 19 s each on 4 vCPUs (AMD EPYC).", "HSEsol relaxation, 2 runs (20 atoms, 24 k-points, spin-polarised): 7.5 min (6 steps) and 14 min (7 steps) on 16 vCPUs (AMD EPYC).", "r²SCAN single point with band energies, 2 runs (20 atoms, 200 k-points, spin-polarised): 63 s (bands at 20 k-points) and 85 s (bands at 101 k-points) on 16 vCPUs (AMD EPYC).", "HSEsol single point with band energies (20 atoms, 32 k-points, bands at 1 k-point, spin-polarised): 2.8 min on 16 vCPUs (AMD EPYC).", "Together these used 18 vCPU-hours."]}}